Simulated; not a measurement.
{"property": "adsorption energy", "adsorbate": "W(CO)6", "adsorbate_name": "hexacarbonyltungsten", "adsorbate_formula": "C6O6W", "surface": "bare CoSi₂(111), ending in a Si–Co–Si trilayer", "series": ["Adsorption of the metal carbonyls on bare CoSi₂(111), ending in a Si–Co–Si trilayer, changing the metal", "Adsorption of compounds of W on bare CoSi₂(111), ending in a Si–Co–Si trilayer, changing the ligands", "Adsorption of W(CO)6 on bare silicides and aluminides, changing the compound"], "definition": "The energy of the slab with one adsorbate, less those of the relaxed clean slab and the free adsorbate, so that a negative one means binding. It has no zero-point, thermal or spin–orbit term.", "method": "Plane-wave PAW DFT, with a dipole correction and Gaussian smearing of 0.2 eV, extrapolated to none. r²SCAN+rVV10 relaxed the slabs at a cutoff of 570 eV with a shifted 3×3 mesh. rev-vdW-DF2 and vdW-DF2 each relaxed the lowest structure and its references again, with no search of its own (so a looser form may be lower in it) and with the slab scaled to its own lattice, at 510 eV (570 for vdW-DF2). The free adsorbate is in a box, at Γ with 0.01 eV of smearing, relaxed from a conformer that the learned potential OrbMol chose. The DFT code's cutoffs are the middle of a smooth edge, and its single points have its search for lower electronic states. The slab's runs have no spin, and that with the adsorbate was tested for a magnetic state.", "slab": "The slab was cut from the bulk crystal, with 3 Si–Co–Si trilayers. The lowest is held at the bulk's places. Its cell has 54 Si and 27 Co, and one adsorbate on one side, which is 0.91 per nm².", "search": "The learned potential PET-MAD with D3 and another learned potential proposed poses from 240 starts and 64 further moves. DFT took a few steps in 13 trials, and went on to relax 4. The search was for the whole molecule, and didn't look for its reactions, whose products may lie much lower. Starts were put in contact, so a barrier may lie between the gas and a structure here.", "known_errors": "This sort of face wasn't checked against measurements. On others r²SCAN+rVV10 mostly bound small adsorbates too strongly, with mean errors of 23% for atoms, radicals and CO on bare metals, 31% for other molecules there and 41% on bare conducting compounds. Against the RPA on its own structures, on Cu, Ru, Mo and TiN, r²SCAN+rVV10 bound molecules more strongly by 0.42 eV on average (44%, in 38 cases), and atoms and radicals by 0.45 eV (12%, in 17). rev-vdW-DF2 did so by 21% and 13%. In 70 random cases, two searches that were at least as thorough as this one differed by over 0.05 eV in five (by up to 1.2 eV, or about 50%), and in a sixth only one of them found a minimum with the molecule whole. So a lower structure is missed in a few per cent or more. In 25 cases, 1.3 to 2 times the area moved the energy by 0.02 eV on average (1%), and 0.19 at most. On ten metallic faces two more held layers moved CO's and O's energies by 0.06 eV on average (2%), and by 0.13 at most.", "doubts": ["Some of these results are doubtful; see the notes after them."], "adsorption_energy_eV": {"r²SCAN+rVV10": -0.95, "rev-vdW-DF2": -0.5, "vdW-DF2": null}, "why_null": {"vdW-DF2": "It didn't keep this form in that functional. It is split into C5O5W (bonded to the surface's Co and Si) and CO (bonded to the surface's Co and Si). Within the adsorbate 1 W–C bond opened."}, "agreement": "The 2 functionals agree on the sign. They span 0.45 eV, or 47% of r²SCAN+rVV10's value.", "lower_product_from_another_start": {"about": "So in r²SCAN+rVV10 the whole adsorbate is at best metastable. The barrier to this wasn't calculated and may be high, and other products may lie lower.", "binding": "It is split into C5O5W (bonded to the surface's Co and Si) and CO (bonded to the surface's Co). Within the adsorbate 1 W–C bond opened.", "energy_from_the_same_zero_eV": {"r²SCAN+rVV10": -2.24, "rev-vdW-DF2": -1.85, "vdW-DF2": -0.7}}, "in_r²SCAN+rVV10": {"geometry": {"about": "A bond here is a distance within 0.4 Å of the sum of two covalent radii, or 0.3 Å with H.", "binding": "1 of its C is bonded to 1 Co of the surface; its W is bonded to 1 Si of the surface; 2 of its O are each bonded to 1 Si of the surface; 1 of its C is bonded to 1 Co and 2 Si of the surface.", "bonds_to_the_surface": {"adsorbate C (which had bonds to 1 O and 1 W) to surface Co": {"ang": [1.81, 2.01], "bond_index_ICOBI": [0.68, 0.39]}, "adsorbate W (which had bonds to 6 C) to surface Si": {"ang": [2.6], "bond_index_ICOBI": [0.34]}, "adsorbate O (which had bonds to 1 C) to surface Si": {"ang": [1.75, 1.82], "bond_index_ICOBI": [0.64, 0.46]}, "adsorbate C (which had bonds to 1 O and 1 W) to surface Si": {"ang": [1.97, 2.17], "bond_index_ICOBI": [0.81, 0.53]}}, "height_of_its_lowest_C_over_the_outermost_Si_ang": 0.83, "its_most_changed_bonds_free_and_adsorbed_ang": {"W–C": [[2.048, 2.518], [2.048, 2.157], [2.048, 2.002], [2.048, 2.085]], "C–O": [[1.142, 1.389], [1.142, 1.275], [1.142, 1.147], [1.142, 1.146]]}, "largest_move_in_the_slab_but_for_H_ang": {"Co": 0.59}, "shortest_distance_to_its_periodic_images_ang": 4.97}, "parts_of_the_energy_eV": {"straining_the_slab": 0.93, "straining_the_adsorbate": 5.12, "between_its_periodic_images_without_the_slab": 0.0, "joining_the_two_in_those_shapes": -7.0}, "rVV10's_term_within_the_whole_eV": -0.83, "bader_charges_e": {"net_on_the_adsorbate's_atoms": -2.48, "at_its_closest_bonds_before_and_after": {"adsorbate W (which had bonds to 6 C)": [1.63, 1.55], "surface Co": [-1.02, -0.64], "adsorbate O (which had bonds to 1 C)": [-1.17, -1.32], "adsorbate C (which had bonds to 1 O and 1 W)": [0.9, 0.31]}}, "dipole_of_the_free_adsorbate_debye": 0.0, "work_function_clean_and_covered_eV": [5.33, 5.19], "d_band_centre_of_the_clean_site_from_the_fermi_level_eV": {"Co": -1.28}, "other_relaxed_structures": [{"binding": "1 of its C is bonded to 1 Co of the surface; 1 of its C is bonded to 1 Co and 1 Si of the surface; its W is bonded to 1 Si of the surface; 2 of its O are each bonded to 1 Si of the surface.", "closest_bonds": ["adsorbate C (which had bonds to 1 O and 1 W) to surface Co, 1.80 Å", "adsorbate C (which had bonds to 1 O and 1 W) to surface Co, 1.87 Å"], "energy_from_the_same_zero_eV": -0.87}, {"binding": "No atom of it is within bonding distance of the surface, and it has no ordinary hydrogen bond.", "energy_from_the_same_zero_eV": -0.42}], "structure": {"about": "In Å, from the slab's nearest atom, with z along the outward normal.", "cell_ang": [[11.259, 0.0, 0.0], [-5.629, 9.75, 0.0], [0.0, 0.0, 29.0]], "adsorbate": ["W -4.10 1.07 2.25", "C -2.59 1.15 3.62", "O -1.76 1.16 4.41", "C -4.18 3.13 2.57", "O -4.15 4.16 3.07", "C -5.36 1.04 3.80", "O -6.10 0.96 4.67", "C -2.01 1.22 0.85", "O -0.88 0.62 1.38", "C -3.90 -0.91 2.60", "O -3.78 -1.98 3.01", "C -6.06 0.74 1.42", "O -7.20 0.28 1.76"], "nearest_atoms_of_the_slab": ["Si 0.00 0.00 0.00", "Co -5.49 1.06 -0.27", "Si -7.53 -0.04 0.00", "Si -1.84 3.01 0.02", "Co -1.83 0.88 -1.12", "Si -3.53 -0.04 -0.04", "Si -5.54 3.32 0.04", "Si -3.73 2.15 -1.49", "Si 0.05 2.13 -1.49", "Si -5.55 -1.09 -1.32", "Si -1.78 -1.32 -1.32", "Si -7.39 2.11 -1.36", "Co -9.34 0.99 -0.83", "Co -3.65 4.25 -0.64", "Co -7.42 -2.20 -0.62", "Co -3.70 -2.22 -0.59", "Co 0.07 -2.24 -0.52", "Si -5.57 -3.36 0.01", "Si -1.81 -3.36 0.12", "Si -3.67 6.40 0.08", "Co 0.01 4.21 -0.61"]}}, "as_the_other_functionals_relaxed_it": {"rev-vdW-DF2": {"lattice_longer_by_percent": 0.8, "bond_from_its_C_to_Co_ang": 1.82}}, "orbital_levels_from_the_vacuum_eV": {"about": "An empty level within 1.2 eV of the vacuum is left out.", "r²SCAN+rVV10": {"free_adsorbate": {"highest_filled": -6.6, "lowest_empty": -2.74}}}, "notes_on_the_results": {"doubts": ["It counts as whole, but has 1 W–C bond stretched by over 18%, and so has gone part of the way to a reaction."]}, "runs_below": "They are those on the slab with its adsorbate, and any that ran out of memory. The references' had like inputs, and are left out with their warnings. The first steps were stopped after six on purpose, which the DFT code can call a failure.", "run_times": ["relaxations with a learned potential, and not DFT (94 atoms): 19 s on one shared H100.", "search for poses with the learned potential PET-MAD-S 1.6.0 and D3 (94 atoms): 1,238 s on 16 vCPUs (Intel Xeon).", "r²SCAN+rVV10 first steps from several poses in the DFT code, 4 runs (94 atoms): 620 to 1,045 s each on 8 vCPUs (AMD EPYC).", "r²SCAN+rVV10 relaxation, 4 runs (94 atoms): 370 to 1,075 s each on 8 vCPUs (AMD EPYC, Intel Xeon).", "r²SCAN+rVV10 single point (94 atoms): 1,285 s on 16 vCPUs (Intel Xeon).", "r²SCAN+rVV10 single point, 3 runs (94 atoms): 276 to 393 s each on 8 vCPUs (AMD EPYC).", "rev-vdW-DF2 relaxation, 2 runs (94 atoms): 665 to 684 s each on 8 vCPUs (AMD EPYC).", "rev-vdW-DF2 single point, 2 runs (94 atoms): 95 to 115 s each on 8 vCPUs (AMD EPYC).", "vdW-DF2 relaxation, 2 runs (94 atoms): 788 to 974 s each on 8 vCPUs (AMD EPYC).", "vdW-DF2 single point, 2 runs (94 atoms): 115 to 164 s each on 8 vCPUs (AMD EPYC, Intel Xeon)."]}